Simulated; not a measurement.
{"film": "NiAl", "face": "NiAl(100)", "precursor": "Ni(tmeda)Cl2", "co_reactants": ["Al(CH3)3"], "abbreviations": {"tmeda": "tetramethylethylenediamine, C6H16N2"}, "about": "A calculated cycle of thermal atomic layer deposition (ALD), in growth on one face of the film itself, so it says nothing of nucleation on another material. Its values are calculated, and use a measurement only where they say so. The precursor and the process may never have been tried, and volatility wasn't calculated. * marks an adsorbed species, (g) a gas and (s) a solid. Formulas show which atoms are joined, and no multiple bonds.", "caveat": "In rev-vdW-DF2's tests of this slab with Cl, CO and an adatom, a finer k-mesh than the energies' moved an energy of adsorption by up to 0.02 eV (1.4%), a wider cell (where the site was the same) by 0.007 eV (0.4%), and more held layers by 0.03 eV (1.9%), where the percentages are of those energies' mean size.", "series": ["Thermal ALD on NiAl(100) with Al(CH3)3, in which the metal's precursor changes", "Thermal ALD on NiAl(100) from Ni(tmeda)Cl2, in which the co-reactant changes", "Thermal ALD from Ni(tmeda)Cl2 and Al(CH3)3, in which the film or its face changes"], "conditions": "Ni(tmeda)Cl2 at 10 Pa for 2 s, then Al(CH3)3 at 100 Pa for 10 s, each followed by 5 s in vacuum. Single Al(CH3)3 units are in equilibrium with larger molecules, which are taken to land as such units with no barrier.", "method": {"slab": "The slab was cut from the crystal at rev-vdW-DF2's lattice (a = 2.881 Å), and is 8.6 Å thick, with its lowest 57% of atoms held and Al outermost. In rev-vdW-DF2 its surface energy is 26% above that of the lowest face that was tried, (110), at chemical potentials midway between those of the film's equilibria with its two neighbouring solids.", "dft": "Plane-wave PAW DFT in our DFT code. Each adsorbed fragment and each step was calculated alone on a slab about 11 to 14 Å wide. Learned potentials proposed poses and paths, and rev-vdW-DF2 gave the structures and the adsorbates' harmonic vibrations. r²SCAN+rVV10, optB88-vdW and RPBE are single points on those. optB88-vdW is close kin to rev-vdW-DF2, so their agreement shows little. RPBE has no dispersion, and can leave a molecule unbound on those structures, which acts as a false barrier to its landing, so its kinetics means little for bulky precursors.", "network": "The steps were listed by rule: the loss of each ligand, the scissions of small fragments, chosen transfers of H and of ligands, and the ways to volatile products. A step outside that list may be faster. A metal complex or silane that any of our cycles doses is taken only in the pose in which it lands, even where a step makes it on the face. Some have a form that is lower by 0.2 to about 2 eV, so such a step can be far too slow. A larger ligand breaks down only by the one or two routes that a rough search with the learned potential PET-MAD found easiest, and takes H in one order. That choice matters: for one Ru precursor, adding other cycles' carbon fragments cut the growth 7 to 600 times, and the precursor's own deposition thousands of times. The co-reactant by itself runs on all this cycle's steps, which depend on the precursor's ligands, so its own deposit, and whether growth counts as self-limited, can differ greatly between cycles on one face.", "rates": "Harmonic transition-state theory, on the adsorbates' own modes less a saddle's lowest, with those under 50 cm⁻¹ raised to that, and ideal gases with their full entropy. There's no tunnelling, and equivalent paths count once. Diffusion and a molecule's landing in its adsorbed state are assumed to have no barrier. An atom joins or leaves a solid, with no barrier, as a bare adatom. On a flat face a lone one usually lies well above the solid, so the last ligand may leave more easily at a real step or island. A metal atom can also do so with one of the face's O, as at a kink, and in a further run with one halogen. Either can give etching, which may or may not be real. Where DFT's layers of a compound film's own elements, or of Al or Zn, gather into islands, atoms also pass straight between those and the solids, which can speed etching as well as growth, though a step's values are a lone adatom's. Other atoms first have to leave theirs.", "simulation": "Our own mean-field rate equations, with 15 sites a nm² and nothing fitted to measurements, ran from the clean face for up to 100 cycles. Residues can go on building up for thousands, so even a growth that isn't marked as still changing may later fall, or stop. By-products never return, one with a metal, Si or B but no C or H leaves no faster than its vapour pressure in that functional allows (where it isn't also a reactant, and the calculated solids and 100 Pa of O2 can make it up; RPBE's is often many powers of ten above the others', and can give false etching), and the face keeps its structure. In a cycle, residues stay on top and block the face, and a solid that their chemical potentials favour is only noted. The precursor was also run by itself, on the steps that all its cycles on this face share, and once more with its metal's carbides, nitrides, oxides and phosphides free to grow and one atomic layer of the film within reach. Any carbon of its own can also become graphite, with no barrier, in a third such run, and in no other. In those three its own O, and its N except on a nitride, are crowded as its other fragments are. No other solid has a surface of its own, so the model can miss the growth of an oxide that ends a real window. The cycles ended sooner only where they repeated exactly, or were very slow to integrate. Any others are marked as still changing if their deposit varied by over 5% plus 0.005 atoms a nm² in the last 30, unless they swing. A swing's mean can depend on the time steps. The metal and each calculated compound of the film's two elements can grow, with no barrier to nucleation or to mixing, though a bare metal atom reaches a compound only through its pure solid, and one atomic layer of the earlier film can react in each cycle, or in the whole of a reactant's run by itself. Many windows rest on that depth. Bare foreign adatoms that are under 1e-20 a site name no solid, unless the face also holds islands of them, or bare carbon chains.", "crowding": "A fragment's binding weakens as in DFT's layers of it, or of one with the same two or more atoms other than H, and steeply beyond the densest, which a small cell can make too sharp for a large ligand. Any other, and NH3, is raised by the layer's spreading pressure times its van der Waals footprint, and if it's volatile by at most its binding. Any attraction in DFT's layers is left out, unless single atoms gather into islands. A gas with a calculated vapour pressure counts as volatile above 1e-4 Pa, a sharp switch that can itself start or stop the growth. Only this cycle's own layers lend their curves, so another cycle on this face may crowd the same fragment differently. A molecule that may lie on top of the layer takes almost no room, so one that evaporates slowly can pile up past a layer. A metal complex's saddle is raised as its reactants are, and any other by the mean of its two sides. There are no hydrogen bonds between unlike species, so NH3 and H2O are hindered too much. In 5678 of our rev-vdW-DF2 calculations of a fragment or a saddle in a layer of another, made after this rule was chosen, the mean rise was 0.52 eV, and 0.80 eV by this rule, whose mean error was 0.50 eV (77% of the rises' mean size). 40% of those layers were of O, CO, Cl or F, and 75% on pure metals. A full layer can jam, since a step's products need their whole size in it, which can give a false lack of growth. Growth can be very sensitive to those sizes: making one residue 7% smaller cut one cycle's a hundredfold, and giving fragments that differ only in H their own sizes, in place of one, moved some onsets by over 200 K, in several functionals alike. The model also assumes that H crowds only H, that bare metal atoms crowd only each other, that a co-reactant's own O, N, halogen, Si, B, Al or Zn species crowd only each other (but for O beside a halide or oxide precursor), and that all the rest crowd each other. In DFT's layers those groups do crowd each other. The assumption stands in for a real layer's defects and for reactions on top of it, so the groups' amounts can add up to more than a real face holds. One further run has a single group. Where a layer was calculated in two cells, and its lone fragment binds more strongly in the wider one than in the narrower, that gain is left out, as is any smaller repulsion."}, "checks_against_measurements": ["This model missed our pass mark against published processes (70% of each outcome right, and temperatures within 50 K, better than guessing their median and 75% in order). So did an earlier version, whose cases guided its changes. It ran at its own doses, on flat faces, and is fitted to no case, but wasn't built blind to any. Growth counted, self-limited or not, at any temperature that the paper tried, unless one foreign solid stayed favoured. The figures are rev-vdW-DF2's. Its new cases are too few for a pass. Of 6 processes that grew the metal, it grew it in 3, but all of those are just old cases with one more dose. In 6 that grew an oxide or a nitride, it grew no metal, but nothing else either. For 7 precursors, its temperatures of decomposition were a mean 219 K from the published ones (42% of the absolute temperature; +162 K with its sign), or 120 K (23%; +40 K) if their carbon can become graphite, against 85 K for guessing their median. Many of the published ones are only upper bounds, and one is disputed. On the old cases, which are no test of the changes, it grew the metal in 19 of the 24 that did (RPBE in 4, and rev-vdW-DF2 in 2 if every adsorbate crowds every other), and wrongly in 3 of the 11 that didn't. It was off by 78 K (16%; +58 K) in 18 lowest reported temperatures of growth, against 47 K for guessing, and by 267 K (50%; +255 K) in 8 of decomposition, or 126 K (24%; +37 K) with graphite, against 86 K. Temperatures outside 50 to 650 °C count as those ends, and without graphite 9 of the 15 precursors didn't decompose below 650 °C. Most of the processes that grew the metal burn the ligands of Ru, Rh or Ir, and none confirms the model's growth from a chloride, or of a silicide or an aluminide.", "The model also missed our pass mark on published processes for Co, Cu, Ni, Pt, W and four nitrides, with no silicide or aluminide among them. They were listed beforehand, but the model was then changed after runs on closely related cycles, and a few weren't calculated. In rev-vdW-DF2 it grew the metal in 13 of 15 that did (7 if every adsorbate crowds every other, and 4 in RPBE), though two of those were only a Cu precursor's own decomposition. The count stayed at 13 until more of nitrogen's steps were added, which made it 14, but that came after these results had been seen, so the gain is no test. It grew the metal in just 2 of 12 more that had been set aside as poorer tests. It grew a conducting nitride in 2 of 10 that did, and only from 450 °C. Of 28 that gave an oxide, another nitride or nothing, it wrongly grew the conductor in 11 (4 with that crowding), and nothing in 14. With O₂ or O₃ as the only co-reactant, all 12 processes of Co, Cu, Ni and W really gave oxides, but it gave the metal in 7. It was off by a mean 122 K (23% of the absolute temperature; +89 K with its sign) in 11 lowest reported temperatures of growth, most of all on the nitrides, against 79 K for guessing their median. In 11 temperatures of decomposition, many only bounds and none on Cu or Ni, it was off by 264 K (51%; +264 K), or 135 K (26%; +84 K) with graphite, against 66 K. Those figures count as 650 °C the 2 that didn't grow below that, and the 7 that didn't decompose (1 with graphite).", "Against the tabulated enthalpies of 26 whole reactions of 12 precursors (halides, carbonyls and RuO₄), for each molecule of precursor, the mean absolute error was 1.57 eV (47% of the mean size) in rev-vdW-DF2, 1.59 (47%) in r²SCAN+rVV10, 1.94 (57%) in optB88-vdW and 1.76 (52%) in RPBE. Every one was too far uphill in every method, so the methods' spread doesn't show this error. VASP repeated three of them in all but RPBE, and was a further 0.05 to 0.36 eV uphill (2% to 13% of the error). In rev-vdW-DF2, 93 differences between them of over 0.3 eV (5.1 on average) were 15% off, and 95% had the right sign. So rev-vdW-DF2 missed our pass mark (0.5 eV and 15%). For 3 that burn two precursors' ligands, the mean absolute error was 5.53 eV (8.9% of the mean size) in rev-vdW-DF2, 4.46 (7.1%) in r²SCAN+rVV10, 5.67 (9.1%) in optB88-vdW and 4.88 (7.8%) in RPBE. So rev-vdW-DF2 missed our pass mark (the same).", "Against 15 barriers of small molecules on Ru, Rh, Ir and NiAl, derived from measurements (three are those of functionals that match molecular beams, one of them RPBE), the mean absolute error was 0.41 eV (46% of the mean size) in rev-vdW-DF2, 0.50 (55%) in r²SCAN+rVV10, 0.35 (39%) in optB88-vdW and 0.16 (18%) in RPBE. On average rev-vdW-DF2 put the 7 from the gas 0.56 eV (77%) too low, the 5 splittings on the surface 0.29 eV (31%) too low and the 3 recombinations 0.28 eV (22%) too high. In rev-vdW-DF2, 29 differences between them of over 0.2 eV (0.87 on average) were 58% off, and 86% had the right sign. So rev-vdW-DF2 missed our pass mark (0.2 eV and 25%, with differences under 50% off and 85% right in sign). RPBE met it. Trends between faces are barely tested. No measured case had a halogen, a precursor or a large ligand, or was on Mo or a silicide.", "Against 9 binding energies of H, O and small molecules on Ru, Rh and Ir, derived from measurements, the mean absolute error was 0.33 eV (29% of the mean size) in rev-vdW-DF2, 0.49 (43%) in r²SCAN+rVV10, 0.33 (29%) in optB88-vdW and 0.29 (25%) in RPBE. In rev-vdW-DF2, all of them were too strong. RPBE's error is mostly that of NH₃ and two alkanes, which it binds too weakly or not at all. In rev-vdW-DF2, 7 differences between them of over 0.2 eV (0.61 on average) were 25% off, and 100% had the right sign. So rev-vdW-DF2 missed our pass mark (0.2 eV and 25%, with differences under 50% off and 85% right in sign). Trends between faces are barely tested. No measured case had a halogen, a precursor or a large ligand, or was on Mo or a compound."], "this_network": {"fragments": 83, "steps": {"with a saddle": 115, "with no saddle on their lowest proposed path": 3, "with an estimated top": 7, "dropped, since a fragment of theirs falls apart by itself": 3, "left out for want of a value": 1}, "layers": 17, "left_out": ["AlCl* + H* → Al* + HCl*"]}, "how_steps_are_given": "Each functional's list is the reaction energy and the barrier (electronic, in eV), and log10 of the rate constant per second at 200, 300 and 400 °C. All are for the bare face, and count from reactants that lie apart, so crowding changes them. A rate is the constant times each reactant's coverage, and a landing's is for one site at its dose's pressure. The bonds and the prefactor are rev-vdW-DF2's, and the prefactor goes with the electronic barrier at 300 °C. The lists of fastest steps rank only scissions, chosen transfers and desorption, and not additions or most other reverse steps, which may be faster.", "cycle": {"simulation": "rev-vdW-DF2's at 400 °C", "outcome": "the cycles deposit an excess of the co-reactant's metal, with solid C favoured; the co-reactant by itself, from the clean face, goes on depositing its own metal", "route": "A closed route for one unit of film, which doesn't run at any useful rate. It's pieced together from the commonest steps in any of that simulation's cycles, with a preference for taking up a co-reactant and for ordinary by-products.", "net": {"reaction": "Ni(tmeda)Cl2(g) + Al(CH3)3(g) → NiAl(s) + tmeda(g) + 3/2 C2H4(g) + 1/2 H2(g) + 2 HCl(g)", "electronic energy, and free energy at 200, 300 and 400 °C with each gas at 1 bar, in eV": {"rev-vdW-DF2": [0.85, -1.3, -1.68, -2.05], "r²SCAN+rVV10": [1.82, -0.33, -0.71, -1.09], "optB88-vdW": [1.17, -0.98, -1.36, -1.73], "RPBE": [0.58, -1.57, -1.95, -2.32]}, "agreement": "The functionals agree on the sign at 300 °C, where they differ by up to 1.24 eV, or 87% of its mean size.", "by_other_methods": {"about": "Enthalpy at 298 K, partly from measurement. The gases and the solid's free atoms are in each method, in Gaussians, with rev-vdW-DF2's vibrations. The atoms condense by their elements' measured enthalpies of sublimation (CRC Handbook, 2000), and a compound forms from its elements in rev-vdW-DF2. It has no spin–orbit coupling, whose lowering of a heavy atom would put deposition further downhill. No rate or simulation uses it. Against the tabulated enthalpies of 12 reductions of gaseous halides and oxides by H₂, the mean absolute error was 0.46 eV (20% of the mean size) in ωB97M-V, 0.55 (23%) in ωB97M(2) and 0.35 (15%) in CCSD(T). So ωB97M-V missed our pass mark (0.5 eV and 15%). On the 26 reactions by which the slabs' methods were checked, the mean absolute error was 0.72 eV (21% of the mean size) in ωB97M-V, 0.85 (25%) in ωB97M(2) and 0.32 (9.4%) in CCSD(T). On the 3 that burn ligands, the mean absolute error was 1.68 eV (2.7% of the mean size) in ωB97M-V, 1.68 (2.7%) in ωB97M(2) and 0.32 (2.1%) in CCSD(T) (on the 1 that gave a value). No scored case had Rh or Ir. The double hybrid ωB97M(2) can break down on Ni and Co complexes: it gives 4.0 eV for Ni(CO)4 → Ni + 4 CO, over twice CCSD(T)'s 1.9. No scored case had Co.", "enthalpy_at_25_°C_eV": {"CCSD(T)": 1.57, "ωB97M-V": 1.46, "ωB97M(2)": 1.7}}}, "doses": [{"dose": "Ni(tmeda)Cl2", "sum": "Ni(tmeda)Cl2(g) + 2/3 Al(CH3)* + 1/3 Al* → NiAl(s) + tmeda(g) + 2 HCl(g) + 2/3 C*", "steps": [{"step": "Ni(tmeda)Cl2(g) → Ni(tmeda)Cl2*", "rev-vdW-DF2": [-5.21, 0.0, 3.7, 3.7, 3.6], "r²SCAN+rVV10": [-4.85, 0.0, 3.7, 3.7, 3.6], "optB88-vdW": [-5.31, 0.0, 3.7, 3.7, 3.6], "RPBE": [-3.3, 0.0, 3.7, 3.7, 3.6]}, {"step": "Ni(tmeda)Cl2* → NiCl2* + tmeda*", "note": "Its lowest proposed path had no saddle. Any further barrier is the height of a pose on that path over the lowest one.", "rev-vdW-DF2": [0.0, 0.34, 10.1, 10.8, 11.3], "r²SCAN+rVV10": [0.08, 0.41, 9.4, 10.2, 10.8], "optB88-vdW": [0.05, 0.31, 10.5, 11.1, 11.5], "RPBE": [-0.03, 0.23, 11.3, 11.8, 12.2], "log10_prefactor": 13.8}, {"step": "tmeda* → tmeda(g)", "rev-vdW-DF2": [1.74, 1.74, 1.8, 4.9, 7.0], "r²SCAN+rVV10": [1.89, 1.89, 0.3, 3.6, 5.9], "optB88-vdW": [1.83, 1.83, 1.0, 4.1, 6.3], "RPBE": [0.17, 0.17, 13.0, 13.1, 13.1], "log10_prefactor": 20.2}, {"step": "NiCl2* → NiCl* + Cl*", "rev-vdW-DF2": [-0.15, 0.16, 10.9, 11.2, 11.5], "r²SCAN+rVV10": [-0.08, 0.22, 10.3, 10.8, 11.0], "optB88-vdW": [-0.17, 0.16, 11.0, 11.3, 11.5], "RPBE": [-0.2, 0.15, 11.1, 11.3, 11.5], "bonds_at_the_saddle": "Ni–Cl 2.92 Å", "log10_prefactor": 12.7}, {"step": "Al(CH3)* → Al* + CH3*", "times": "2/3", "note": "Its top isn't a converged saddle, but is held where a learned potential's was.", "rev-vdW-DF2": [-0.22, 0.78, 3.4, 4.8, 5.8], "r²SCAN+rVV10": [-0.27, 0.82, 3.0, 4.5, 5.5], "optB88-vdW": [-0.23, 0.81, 3.1, 4.6, 5.6], "RPBE": [0.01, 1.11, 0.0, 2.0, 3.4], "log10_prefactor": 11.7}, {"step": "NiCl* → Ni* + Cl*", "rev-vdW-DF2": [-0.03, 0.32, 9.2, 9.8, 10.2], "r²SCAN+rVV10": [0.07, 0.41, 8.3, 9.0, 9.5], "optB88-vdW": [-0.06, 0.31, 9.3, 9.9, 10.3], "RPBE": [-0.04, 0.34, 9.0, 9.6, 10.1], "bonds_at_the_saddle": "Ni–Cl 2.93 Å", "log10_prefactor": 12.6}, {"step": "CH3* → CH2* + H*", "times": "2/3", "rev-vdW-DF2": [-0.2, 1.3, -0.3, 1.8, 3.4], "r²SCAN+rVV10": [-0.18, 1.35, -0.9, 1.4, 2.9], "optB88-vdW": [-0.26, 1.34, -0.7, 1.5, 3.0], "RPBE": [-0.08, 1.41, -1.5, 0.8, 2.5], "bonds_at_the_saddle": "C–H 1.59 Å", "log10_prefactor": 13.2}, {"step": "CH2* → CH* + H*", "times": "2/3", "rev-vdW-DF2": [0.05, 1.64, -2.3, 0.5, 2.5], "r²SCAN+rVV10": [0.01, 1.76, -3.5, -0.5, 1.6], "optB88-vdW": [0.02, 1.67, -2.6, 0.3, 2.3], "RPBE": [0.07, 1.71, -3.0, -0.1, 2.0], "bonds_at_the_saddle": "C–H 1.61 Å", "log10_prefactor": 15.0}, {"step": "CH* → C* + H*", "times": "2/3", "rev-vdW-DF2": [-0.13, 1.45, -1.0, 1.5, 3.3], "r²SCAN+rVV10": [-0.22, 1.47, -1.2, 1.3, 3.1], "optB88-vdW": [-0.16, 1.49, -1.5, 1.1, 2.9], "RPBE": [0.04, 1.63, -3.0, -0.1, 1.9], "bonds_at_the_saddle": "C–H 1.73 Å", "log10_prefactor": 14.2}, {"step": "Cl* + H* → HCl(g)", "times": "2", "note": "No minimum was found for HCl*, whose pieces stand for it.", "rev-vdW-DF2": [2.56, 2.56, -11.8, -7.1, -3.9], "r²SCAN+rVV10": [2.76, 2.76, -13.9, -8.9, -5.4], "optB88-vdW": [2.67, 2.67, -13.0, -8.1, -4.7], "RPBE": [2.1, 2.1, -6.9, -3.1, -0.4], "log10_prefactor": 15.4}, {"step": "Ni* → Ni(s)", "reaction_energy_eV": {"rev-vdW-DF2": 0.21, "r²SCAN+rVV10": -0.05, "optB88-vdW": 0.28, "RPBE": 0.38}}, {"step": "Ni(s) + Al* → NiAl(s)", "reaction_energy_eV": {"rev-vdW-DF2": -0.79, "r²SCAN+rVV10": -0.84, "optB88-vdW": -0.71, "RPBE": -0.78}}]}, {"dose": "Al(CH3)3", "sum": "Al(CH3)3(g) + 2/3 C* → 2/3 Al(CH3)* + 1/3 Al* + 3/2 C2H4(g) + 1/2 H2(g)", "steps": [{"step": "Al(CH3)3(g) → Al(CH3)3*", "rev-vdW-DF2": [-1.49, 0.0, 5.0, 4.9, 4.9], "r²SCAN+rVV10": [-1.74, 0.0, 5.0, 4.9, 4.9], "optB88-vdW": [-1.47, 0.0, 5.0, 4.9, 4.9], "RPBE": [-0.5, 0.0, 3.9, 3.2, 2.8]}, {"step": "Al(CH3)3* → Al(CH3)2* + CH3*, with no saddle by assumption", "note": "Many starts of Al(CH3)3* fell apart as they relaxed on the learned potential PET-MAD, so the simulation lets it split and rejoin with no saddle, beside any path that has one. DFT didn't test that.", "reaction_energy_eV": {"rev-vdW-DF2": -0.74, "r²SCAN+rVV10": -0.69, "optB88-vdW": -0.77, "RPBE": -0.96}}, {"step": "Al(CH3)2* → Al(CH3)* + CH3*", "rev-vdW-DF2": [-0.82, 0.06, 11.9, 12.0, 12.1], "r²SCAN+rVV10": [-0.79, 0.16, 10.8, 11.1, 11.3], "optB88-vdW": [-0.89, 0.01, 12.4, 12.4, 12.4], "RPBE": [-0.97, 0.07, 11.7, 11.9, 12.0], "bonds_at_the_saddle": "Al–C 2.98 Å", "log10_prefactor": 12.5}, {"step": "Al(CH3)* → Al* + CH3*", "times": "1/3", "values": "as above"}, {"step": "CH3* → CH2* + H*", "times": "7/3", "values": "as above"}, {"step": "C* + H* → CH*", "times": "2/3", "rev-vdW-DF2": [0.13, 1.58, -3.3, -0.4, 1.6], "r²SCAN+rVV10": [0.22, 1.69, -4.5, -1.4, 0.8], "optB88-vdW": [0.16, 1.65, -4.1, -1.1, 1.1], "RPBE": [-0.04, 1.6, -3.5, -0.6, 1.5], "bonds_at_the_saddle": "C–H 1.73 Å", "log10_prefactor": 13.5}, {"step": "CH* + H* → CH2*", "times": "2/3", "rev-vdW-DF2": [-0.05, 1.6, -3.2, -0.3, 1.7], "r²SCAN+rVV10": [-0.01, 1.75, -4.9, -1.7, 0.6], "optB88-vdW": [-0.02, 1.65, -3.8, -0.8, 1.3], "RPBE": [-0.07, 1.65, -3.8, -0.8, 1.3], "bonds_at_the_saddle": "C–H 1.61 Å", "log10_prefactor": 13.7}, {"step": "2 CH2* → C2H4*", "times": "3/2", "rev-vdW-DF2": [0.4, 2.02, -8.0, -4.2, -1.6], "r²SCAN+rVV10": [0.43, 2.08, -8.7, -4.8, -2.1], "optB88-vdW": [0.49, 2.08, -8.6, -4.8, -2.1], "RPBE": [0.38, 2.07, -8.6, -4.7, -2.0], "bonds_at_the_saddle": "C–C 2.31 Å", "log10_prefactor": 13.5}, {"step": "C2H4* → C2H4(g)", "times": "3/2", "rev-vdW-DF2": [1.8, 1.8, -2.3, 0.9, 3.2], "r²SCAN+rVV10": [1.92, 1.92, -3.7, -0.2, 2.2], "optB88-vdW": [1.85, 1.85, -2.9, 0.5, 2.8], "RPBE": [1.25, 1.25, 3.5, 5.8, 7.3], "log10_prefactor": 16.7}, {"step": "2 H* → H2*", "times": "1/2", "rev-vdW-DF2": [1.0, 1.2, 0.7, 2.9, 4.5], "r²SCAN+rVV10": [1.13, 1.35, -0.9, 1.6, 3.4], "optB88-vdW": [1.07, 1.28, -0.2, 2.2, 3.9], "RPBE": [0.84, 1.16, 1.1, 3.3, 4.8], "bonds_at_the_saddle": "H–H 0.83 Å", "log10_prefactor": 13.5}, {"step": "H2* → H2(g)", "times": "1/2", "rev-vdW-DF2": [0.04, 0.04, 11.3, 11.2, 11.1], "r²SCAN+rVV10": [0.03, 0.03, 11.4, 11.3, 11.2], "optB88-vdW": [0.05, 0.05, 11.2, 11.1, 11.0], "RPBE": [0.0, 0.0, 11.7, 11.5, 11.4], "log10_prefactor": 11.5}]}]}, "competing_reactions": {"fastest_steps_of_each_reactant_and_ligand": {"Ni(tmeda)Cl2*": [{"step": "Ni(tmeda)Cl2* → Ni(tmeda)Cl* + Cl*", "rev-vdW-DF2": [-0.32, 0.1, 11.6, 11.7, 11.9], "r²SCAN+rVV10": [-0.29, 0.16, 10.9, 11.2, 11.4], "optB88-vdW": [-0.3, 0.09, 11.6, 11.8, 11.9], "RPBE": [-0.42, 0.08, 11.8, 11.9, 12.0], "bonds_at_the_saddle": "Ni–Cl 3.23 Å", "log10_prefactor": 12.6}, {"step": "Ni(tmeda)Cl2* → NiCl2* + tmeda*", "values": "as above"}, {"step": "Ni(tmeda)Cl2* + Al(CH3)3* → Ni(tmeda)Cl* + Al(CH3)3Cl*", "note": "Its top isn't a converged saddle, but is held where a learned potential's was.", "rev-vdW-DF2": [-0.1, 0.32, 9.9, 10.5, 10.9], "r²SCAN+rVV10": [-0.06, 0.38, 9.3, 10.0, 10.5], "optB88-vdW": [-0.1, 0.29, 10.2, 10.7, 11.1], "RPBE": [-0.09, 0.53, 7.7, 8.6, 9.3], "log10_prefactor": 13.3}, {"step": "Ni(tmeda)Cl2* → Ni(tmeda)Cl2(g)", "rev-vdW-DF2": [5.21, 5.21, -37.2, -27.6, -21.0], "r²SCAN+rVV10": [4.85, 4.85, -33.4, -24.5, -18.3], "optB88-vdW": [5.31, 5.31, -38.3, -28.6, -21.8], "RPBE": [3.3, 3.3, -16.9, -10.9, -6.7], "log10_prefactor": 18.1}], "Al(CH3)3*": [{"step": "Al(CH3)3* → Al(CH3)2* + CH3*", "rev-vdW-DF2": [-0.74, 0.01, 12.4, 12.4, 12.4], "r²SCAN+rVV10": [-0.69, 0.13, 11.2, 11.4, 11.6], "optB88-vdW": [-0.77, 0.0, 12.7, 12.6, 12.6], "RPBE": [-0.96, 0.0, 13.0, 12.9, 12.9], "bonds_at_the_saddle": "Al–C 3.02 Å", "log10_prefactor": 12.5}, {"step": "Ni(tmeda)Cl2* + Al(CH3)3* → Ni(tmeda)Cl* + Al(CH3)3Cl*", "values": "as above"}, {"step": "Al(CH3)3* → Al(CH3)3(g)", "rev-vdW-DF2": [1.49, 1.49, 3.5, 6.1, 7.9], "r²SCAN+rVV10": [1.74, 1.74, 0.9, 3.9, 6.0], "optB88-vdW": [1.47, 1.47, 3.7, 6.2, 8.0], "RPBE": [0.5, 0.5, 13.0, 13.1, 13.1], "log10_prefactor": 19.2}], "tmeda*": [{"step": "tmeda* → tmeda(g)", "values": "as above"}, {"step": "tmeda* → CH3N(CH2)CH2CH2N(CH3)CH3* + H*", "rev-vdW-DF2": [-0.66, 1.21, 2.1, 4.0, 5.4], "r²SCAN+rVV10": [-0.7, 1.26, 1.6, 3.5, 5.0], "optB88-vdW": [-0.74, 1.25, 1.7, 3.7, 5.0], "RPBE": [-0.55, 1.35, 0.7, 2.8, 4.4], "bonds_at_the_saddle": "C–H 1.50 Å", "log10_prefactor": 14.7}, {"step": "tmeda* → CH3N(CH3)CH2CHN(CH3)CH3* + H*", "rev-vdW-DF2": [-0.69, 1.23, 1.5, 3.5, 4.9], "r²SCAN+rVV10": [-0.77, 1.24, 1.3, 3.4, 4.8], "optB88-vdW": [-0.73, 1.3, 0.7, 2.8, 4.3], "RPBE": [-0.51, 1.4, -0.3, 2.0, 3.6], "bonds_at_the_saddle": "C–H 1.52 Å", "log10_prefactor": 14.3}], "CH3*": [{"step": "CH3* → CH2* + H*", "values": "as above"}, {"step": "CH3* → CH3(g)", "rev-vdW-DF2": [2.71, 2.71, -12.1, -7.3, -4.0], "r²SCAN+rVV10": [2.61, 2.61, -11.1, -6.5, -3.3], "optB88-vdW": [2.72, 2.72, -12.2, -7.4, -4.1], "RPBE": [2.31, 2.31, -7.9, -3.9, -1.0], "log10_prefactor": 16.5}]}, "the_precursor_alone": {"about": "One dose and purge of the precursor on the clean face at 400 °C, in rev-vdW-DF2's simulation.", "gases_given_off_less_taken_up_per_nm2": {"HCl(g)": 28, "Ni(tmeda)Cl2(g)": -23, "tmeda(g)": 15, "CH3N(CH3)CH2CHNCH3(g)": 7.4, "H2(g)": 3.1, "AlCl3(g)": 3.1, "CH3N(CH3)CH2CH2NCH2(g)": 0.76}, "left_on_each_nm2": {"Ni*": 12, "C*": 8.1, "AlCl3*": 3.0, "Cl*": 0.87}, "one_of_its_routes": "Ni(tmeda)Cl2(g) → Ni(s) + 1/2 tmeda(g) + 1/2 CH3N(CH3)CH2CHNCH3(g) + 2 HCl(g) + 1/2 C*", "steps": [{"step": "Ni(tmeda)Cl2(g) → Ni(tmeda)Cl2*", "values": "as above"}, {"step": "Ni(tmeda)Cl2* → Ni(CH3N(CH2)CH2CH2N(CH3)CH3)Cl2* + H*", "times": "1/2", "rev-vdW-DF2": [-0.83, 1.05, 3.6, 5.2, 6.3], "r²SCAN+rVV10": [-0.92, 1.05, 3.5, 5.1, 6.3], "optB88-vdW": [-0.9, 1.11, 2.9, 4.6, 5.9], "RPBE": [-0.69, 1.22, 1.7, 3.6, 5.0], "bonds_at_the_saddle": "C–H 1.48 Å", "log10_prefactor": 14.4}, {"step": "Ni(CH3N(CH2)CH2CH2N(CH3)CH3)Cl2* → NiCl2* + CH3N(CH2)CH2CH2N(CH3)CH3*", "times": "1/2", "rev-vdW-DF2": [0.18, 0.82, 6.8, 8.2, 9.2], "r²SCAN+rVV10": [0.29, 0.93, 5.6, 7.3, 8.4], "optB88-vdW": [0.2, 0.83, 6.7, 8.1, 9.2], "RPBE": [0.11, 0.51, 10.0, 10.9, 11.5], "bonds_at_the_saddle": "Ni–N 3.78 Å", "log10_prefactor": 15.4}, {"step": "Ni(tmeda)Cl2* → NiCl2* + tmeda*", "times": "1/2", "values": "as above"}, {"step": "CH3N(CH2)CH2CH2N(CH3)CH3* → CH3N(CH3)CH2CH2NCH3* + CH2*", "times": "1/2", "rev-vdW-DF2": [-1.1, 1.0, 4.3, 6.0, 7.2], "r²SCAN+rVV10": [-1.17, 0.94, 5.0, 6.6, 7.7], "optB88-vdW": [-1.16, 0.91, 5.2, 6.8, 7.9], "RPBE": [-1.16, 0.97, 4.7, 6.4, 7.5], "bonds_at_the_saddle": "C–N 2.42 Å", "log10_prefactor": 14.8}, {"step": "tmeda* → tmeda(g)", "times": "1/2", "values": "as above"}, {"step": "CH3N(CH3)CH2CH2NCH3* → CH3N(CH3)CH2CHNCH3* + H*", "times": "1/2", "rev-vdW-DF2": [-0.66, 0.88, 5.7, 7.0, 8.0], "r²SCAN+rVV10": [-0.72, 0.95, 4.9, 6.4, 7.4], "optB88-vdW": [-0.74, 0.86, 5.8, 7.2, 8.1], "RPBE": [-0.53, 0.89, 5.5, 6.9, 7.9], "bonds_at_the_saddle": "C–H 1.79 Å", "log10_prefactor": 14.8}, {"step": "CH3N(CH3)CH2CHNCH3* → CH3N(CH3)CH2CHNCH3(g)", "times": "1/2", "rev-vdW-DF2": [3.45, 3.45, -15.4, -9.2, -4.8], "r²SCAN+rVV10": [3.74, 3.74, -18.5, -11.7, -7.0], "optB88-vdW": [3.56, 3.56, -16.5, -10.1, -5.6], "RPBE": [1.77, 1.77, 2.5, 5.6, 7.7], "log10_prefactor": 21.2}, {"step": "NiCl2* → NiCl* + Cl*", "values": "as above"}, {"step": "NiCl* → Ni* + Cl*", "values": "as above"}, {"step": "CH2* → CH* + H*", "times": "1/2", "values": "as above"}, {"step": "CH* → C* + H*", "times": "1/2", "values": "as above"}, {"step": "Cl* + H* → HCl(g)", "times": "2", "values": "as above"}, {"step": "Ni* → Ni(s)", "values": "as above"}]}, "by_thermodynamics": {"about": "Each reactant's most favourable overall reaction by itself or with the film, whatever its rate, among the calculated solids and this network's gases, by rev-vdW-DF2's free energy at 300 °C.", "Ni(tmeda)Cl2": {"reaction": "49/6 NiAl(s) + Ni(tmeda)Cl2(g) → 11/6 Ni5Al3(s) + 2/3 AlCl3(s) + 2 AlN(s) + 2 C(s) + 4 CH4(g)", "electronic energy, and free energy at 200, 300 and 400 °C with each gas at 1 bar, in eV": {"rev-vdW-DF2": [-8.1, -10.18, -10.52, -10.87], "r²SCAN+rVV10": [-7.66, -9.73, -10.08, -10.42], "optB88-vdW": [-8.83, -10.91, -11.26, -11.6], "RPBE": [-7.1, -9.17, -9.52, -9.86]}, "agreement": "The functionals agree on the sign at 300 °C, where they differ by up to 1.74 eV, or 17% of its mean size."}, "Al(CH3)3": {"reaction": "2 NiAl(s) + Al(CH3)3(g) → Ni2Al3(s) + 3/4 C(s) + 9/4 CH4(g)", "electronic energy, and free energy at 200, 300 and 400 °C with each gas at 1 bar, in eV": {"rev-vdW-DF2": [-1.76, -2.04, -2.1, -2.16], "r²SCAN+rVV10": [-1.78, -2.06, -2.12, -2.18], "optB88-vdW": [-1.71, -1.98, -2.04, -2.1], "RPBE": [-1.58, -1.86, -1.92, -1.98]}, "agreement": "The functionals agree on the sign at 300 °C, where they differ by up to 0.20 eV, or 10% of its mean size."}}, "decomposition_in_the_gas": {"method": "Single points in Gaussian bases in our DFT code, on PBE0-D3(BJ) structures, for the single steps that a search with the learned potential OrbMol-v2 found likeliest. Saddles have transition-state theory's rates, and bonds that break without one a ceiling, from rejoining at every collision. The rates are for 10 Pa of the vapour in 100 Pa of N2, and are forward ones alone, so less is lost where the products rejoin. Surfaces, chains and routes of several steps aren't counted, and can be far faster. Against 5 measured rates of silanes' and aluminium alkyls' eliminations at high pressure, the rates were off by a mean factor of 18.1 in ωB97M-V, 19.8 in PBE0-D3(BJ) and 86.0 in r²SCAN-D4. As free-energy barriers, in ωB97M-V, 8 differences between them of over 0.2 eV (0.68 on average) were 29% off, and 100% had the right sign. So ωB97M-V missed our pass mark (tenfold, with differences under 50% off and 85% right in sign). No transition metal's rate was checked, nor the slowing at low pressure. These rates aren't in the simulation.", "Ni(tmeda)Cl2": {"fastest_at_400_°C": "Ni(tmeda)Cl2 → NiCl2 + tmeda", "doubts": ["Some of these results are doubtful; see the notes after them."], "log10 of a ceiling on the calculated channels' forward rate per second at 200, 300 and 400 °C": {"ωB97M-V": [-6.5, -2.2, 0.9], "PBE0-D3(BJ)": [-5.7, -1.5, 1.4], "r²SCAN-D4": [-5.7, -1.4, 1.5], "ωB97M(2)": [-7.6, -3.0, 0.1], "CCSD(T)": [-9.4, -4.5, -1.1]}, "notes_on_the_results": {"doubts": ["ωB97M-V's energy of Ni(tmeda)Cl2 → NiCl2 + tmeda is 26 kJ/mol below CCSD(T)'s 269 (both electronic), so the main value is unsure."]}}, "Al(CH3)3": {"fastest_at_400_°C": "Al(CH3)3 → Al(CH3)2 + CH3", "log10 of a ceiling on the calculated channels' forward rate per second at 200, 300 and 400 °C": {"ωB97M-V": [-21.6, -14.8, -9.9], "PBE0-D3(BJ)": [-18.9, -12.6, -8.1], "r²SCAN-D4": [-17.6, -11.4, -7.1], "ωB97M(2)": [-21.1, -14.3, -9.6], "CCSD(T)": [-20.3, -13.7, -9.0]}}}}, "simulated_growth": {"about": "Simulated every 25 °C. Growth is the metal's atoms a nm² in the last cycle, and counts from 0.15. It's unlimited, as in chemical vapour deposition, if it's over 30 or if a dose of the precursor by itself still deposits over a quarter as much after 200 to 1,900 s of it, on the shared steps, which lack any traps or routes that this cycle's add. That deposit may then still be changing, by tenfold or more. What one reactant deposits otherwise is named at about that share, and etching is a net loss of the metal. Such rates assume an endless supply of gas. Self-limited growth needn't be saturated, since the cycle may clear the residues that stop a reactant by itself. A window is where growth is self-limited, the metal's share of the deposit is within 9 at.% of the film's, the precursor doesn't go on depositing with its residues, and no foreign solid is named. One is named only if it's favoured at the end of every dose (in unlimited growth, of the precursor's), among the elements and the incomplete set of compounds, nearly all binary, that were calculated. The face also has to hold over one atom a nm² of each of its foreign elements, even if only in whole ligands, so a solid may be favoured within a window too. Of several, the one that gains most for each of its atoms is named, though another may be more stable. Wherever growth passed those tests as self-limited, up to five cycles were also run with the precursor's dose 100 times as long, and likewise with that of any co-reactant with Al or Zn. The precursor's part of a deposit is its metal, and that co-reactant's is all the rest. Unless that part was then under 4.5 atoms a nm², or under 7.5 times the usual growth, whole runs followed with the dose 10 and 100 times as long, and one that swings gives its mean. A rise from one length to the next is steep if each usual dose's length adds over 0.15 atoms a nm², and over a quarter of the usual growth. Growth doesn't count as self-limited where that part passes 45 atoms a nm² (80 for the precursor on a metal, with a co-reactant of Si or B, or with one of Al or Zn where the precursor alone deposits under 0.15) with or after a steep rise, even if it then levels off. Where the hundredfold dose gave under 45, but over 13.5 and over 22.5 times the usual growth, a dose 1,000 times as long was run too, which counts only if its own rise is steep. All those runs start from the clean face, which a longer dose can poison sooner, so a rise can be missed. The amounts are given up to 400 °C, and not for the further runs. All four functionals put every checked deposition from a halide, a carbonyl or RuO4 too far uphill, by about half of its enthalpy's mean size, so a lack of growth, or etching, may be false even where they agree.", "doubt": "Any metal from the precursor by itself grows at this compound face's rates, though it would soon cover the face, so such growth may be false. As the precursor lands, a ligand already lets go of much of its hold on the metal, so its binding includes that, and its first barriers aren't those of the whole molecule. Whether a search finds such a form is partly chance, and can make similar precursors' binding differ by over 2 eV. The precursor's carbon has no sink in the model's main runs, so any that stays shuts the face, and limits the growth by assumption. A lack of deposition by the precursor alone, or a window's upper end, is therefore no sign that it's stable. In the other limit, if its carbon can also become graphite with no barrier, which may be too easy, the precursor alone first goes on depositing at 350 °C in rev-vdW-DF2. Only bare C atoms and chains become graphite, so any other fragments can jam the face, and delay that by over 100 K. Each functional takes free Ni(tmeda)Cl2 at its own lowest spin, with 0 unpaired electrons in rev-vdW-DF2, but 2 in r²SCAN+rVV10 and 2 in RPBE. On the face they all began from rev-vdW-DF2's spin, so one that favours another may bind it too weakly, by up to several tenths of an eV. Near or below the simulated amounts of C*, DFT's layers rebuild the face or react, so their saturation is unsure, and a real face may go on reacting.", "rev-vdW-DF2": {"outcomes": {"50 to 325 °C": "no growth of NiAl, with solid C favoured", "350 °C": "no growth of NiAl, with solid C favoured; the co-reactant by itself, from the clean face, goes on depositing its own metal", "375 to 400 °C": "the cycles deposit an excess of the co-reactant's metal, with solid C favoured; the co-reactant by itself, from the clean face, goes on depositing its own metal", "425 to 450 °C": "growth, off the film's composition, with solid C favoured; the co-reactant by itself, from the clean face, goes on depositing its own metal", "475 to 500 °C": "the cycles deposit an excess of the co-reactant's metal, off the film's composition, with solid C favoured; the co-reactant by itself, from the clean face, goes on depositing its own metal", "525 °C": "the cycles deposit an excess of the co-reactant's metal, off the film's composition, with solid C favoured; a dose converts or removes nearly all of the main solid within reach, so the amounts may depend on that assumed depth; the co-reactant by itself, from the clean face, goes on depositing its own metal", "550 to 600 °C": "the cycles deposit an excess of the co-reactant's metal, off the film's composition, with solid C favoured; a dose converts or removes nearly all of the main solid within reach, so the amounts may depend on that assumed depth; the co-reactant by itself, from the clean face, goes on depositing its own metal; the precursor by itself deposits more if its residues can form Ni3C (which is unstable to its elements at 300 °C, and so stands for an impure film)", "625 to 650 °C": "unlimited growth, off the film's composition, with solid C favoured; a dose converts or removes nearly all of the main solid within reach, so the amounts may depend on that assumed depth; the co-reactant by itself, from the clean face, goes on depositing its own metal; the precursor by itself deposits more if its residues can form Ni3C (which is unstable to its elements at 300 °C, and so stands for an impure film)"}, "°C": [100, 150, 200, 250, 300, 350, 400], "Ni in a cycle": [0, 0, 0.014, 0, 0, 0, 0.007], "Al in a cycle": [0, 0, 0.017, 0.023, 0.036, 0.36, 3.6], "Ni from the precursor alone, with no sink for its carbon": [0, -0.018, 0.011, 0.011, 0, 0, 0], "Ni from the precursor alone, if its residues can form solids, and its carbon graphite, with no barrier": [0, -0.018, 0.011, 0.024, 0.074, 0.17, 8.1], "atoms from Al(CH3)3 alone, in one dose after a long exposure of the clean face": [0, 0, 0, 0.02, 0.011, 0.36, 3.6], "still_changing_in_the_last_cycle": "200 to 225 and 275 to 325 °C", "earlier_cycles_that_did_grow_where_the_last_doesn't,_if_ten_or_more": {"200 °C": 13, "225 °C": 17, "250 °C": 13}, "C left in broken ligands by its first dose": [7.3, 8.1, 7.2, 5.2, 2.5, 2.1, 8.2], "at_350_°C_where_the_cycles_give_no_growth": {"left_on_each_nm2": {"Al*": 11, "C*": 9.0, "Al(CH3)*": 5.7}, "most_limiting_step": "CH* + C* → CHC*, in the dose and purge of Al(CH3)3. Its barrier on the bare face is 2.26 eV. Made ten times faster both ways, it raises the growth a few cycles later from 6.7e-05 to 0.22, the most of 32 tried that pile up no residue. Over the last 20 of 200 more cycles the mean growth is 0.16 with that haste, and 6.7e-05 without."}}, "r²SCAN+rVV10": {"outcomes": {"50 to 250 °C": "no growth of NiAl, with solid C favoured", "275 to 300 °C": "no growth of NiAl, with solid C favoured; the co-reactant by itself, from the clean face, goes on depositing its own metal", "325 to 550 °C": "the cycles deposit an excess of the co-reactant's metal, with solid C favoured; the co-reactant by itself, from the clean face, goes on depositing its own metal", "575 to 600 °C": "unlimited growth, off the film's composition, with solid C favoured; the co-reactant by itself, from the clean face, goes on depositing its own metal; the precursor by itself deposits more if its residues can form Ni3C (which is unstable to its elements at 300 °C, and so stands for an impure film)", "625 °C": "the cycles deposit an excess of the co-reactant's metal, off the film's composition, with solid C favoured; the co-reactant by itself, from the clean face, goes on depositing its own metal; the precursor by itself deposits more if its residues can form Ni3C (which is unstable to its elements at 300 °C, and so stands for an impure film)", "650 °C": "the cycles deposit an excess of the co-reactant's metal, off the film's composition, with solid C favoured; a dose converts or removes nearly all of the main solid within reach, so the amounts may depend on that assumed depth; the co-reactant by itself, from the clean face, goes on depositing its own metal; the precursor by itself deposits more if its residues can form Ni3C (which is unstable to its elements at 300 °C, and so stands for an impure film)"}, "°C": [100, 150, 200, 250, 300, 350, 400], "Ni in a cycle": [0.0099, 0, 0, 0, 0, 0], "Al in a cycle": [0.0055, 0.01, 0.043, 0.77, 8.6, 66], "Ni from the precursor alone, with no sink for its carbon": [-0.0068, 0.0095, 0.019, 0, 0.029, 0.019, 0], "Ni from the precursor alone, if its residues can form solids, and its carbon graphite, with no barrier": [-0.0068, 0.0095, 0.019, 0, 0.03, 0.098, 0.58], "atoms from Al(CH3)3 alone, in one dose after a long exposure of the clean face": [0, 0, 0, 0.042, 0.78, 8.5, 66], "still_changing_in_the_last_cycle": "125 and 200 °C", "earlier_cycles_that_did_grow_where_the_last_doesn't,_if_ten_or_more": {"150 °C": 17}, "C left in broken ligands by its first dose": [9.8, 9.6, 8.1, 4.7, 2.6, 2.3, 3.6], "at_300_°C_where_the_cycles_give_no_growth": {"left_on_each_nm2": {"Al*": 9.1, "C*": 8.7, "Al(CH3)*": 6.0, "CH2*": 0.18}}}, "optB88-vdW": {"outcomes": {"50 to 325 °C": "no growth of NiAl, with solid C favoured", "350 to 375 °C": "no growth of NiAl, with solid C favoured; the co-reactant by itself, from the clean face, goes on depositing its own metal", "400 to 450 °C": "the cycles deposit an excess of the co-reactant's metal, with solid C favoured; the co-reactant by itself, from the clean face, goes on depositing its own metal", "475 to 525 °C": "the cycles deposit an excess of the co-reactant's metal, off the film's composition, with solid C favoured; the co-reactant by itself, from the clean face, goes on depositing its own metal", "550 to 575 °C": "the cycles deposit an excess of the co-reactant's metal, off the film's composition, with solid C favoured; a dose converts or removes nearly all of the main solid within reach, so the amounts may depend on that assumed depth; the co-reactant by itself, from the clean face, goes on depositing its own metal; the precursor by itself deposits more if its residues can form Ni3C (which is unstable to its elements at 300 °C, and so stands for an impure film)", "600 to 625 °C": "the cycles deposit an excess of the co-reactant's metal, off the film's composition, with solid C favoured; a dose converts or removes nearly all of the main solid within reach, so the amounts may depend on that assumed depth; the co-reactant by itself, from the clean face, goes on depositing its own metal", "650 °C": "unlimited growth, off the film's composition, with solid C favoured; a dose converts or removes nearly all of the main solid within reach, so the amounts may depend on that assumed depth; the co-reactant by itself, from the clean face, goes on depositing its own metal"}, "°C": [100, 150, 200, 250, 300, 350, 400], "Ni in a cycle": [-0.0089, 0, 0.042, 0, 0, 0, 0], "Al in a cycle": [0, 0, 0.049, 0.025, 0.029, 0.28, 2.9], "Ni from the precursor alone, with no sink for its carbon": [0, -0.019, 0.011, 0.021, 0, 0, 0], "Ni from the precursor alone, if its residues can form solids, and its carbon graphite, with no barrier": [0, -0.019, 0.011, 0.024, 0.072, 0.29, 2.1], "atoms from Al(CH3)3 alone, in one dose after a long exposure of the clean face": [0, 0, 0, 0, 0.028, 0.28, 2.8], "still_changing_in_the_last_cycle": "200 to 325 °C", "earlier_cycles_that_did_grow_where_the_last_doesn't,_if_ten_or_more": {"225 °C": 12, "250 °C": 16}, "C left in broken ligands by its first dose": [7.5, 4.5, 4.2, 3.2, 0.94, 1.1, 2.8], "at_375_°C_where_the_cycles_give_no_growth": {"left_on_each_nm2": {"Al*": 9.8, "C*": 9.0, "Al(CH3)*": 5.9}, "most_limiting_step": "CH* + C* → CHC*, in the dose and purge of Al(CH3)3. Its barrier on the bare face is 2.29 eV. Made ten times faster both ways, it raises the growth a few cycles later from 3.2e-05 to 0.28, the most of 32 tried that pile up no residue. Over the last 20 of 200 more cycles the mean growth is 0.24 with that haste, and 3e-05 without."}}, "RPBE": {"outcomes": {"50 to 75 °C": "no growth of NiAl", "100 to 275 °C": "no growth of NiAl, with solid C favoured", "300 to 325 °C": "no growth of NiAl, with solid C favoured; the co-reactant by itself, from the clean face, goes on depositing its own metal", "350 to 450 °C": "the cycles deposit an excess of the co-reactant's metal, with solid C favoured; the co-reactant by itself, from the clean face, goes on depositing its own metal", "475 to 650 °C": "the cycles deposit an excess of the co-reactant's metal, off the film's composition, with solid C favoured; a dose converts or removes nearly all of the main solid within reach, so the amounts may depend on that assumed depth; the co-reactant by itself, from the clean face, goes on depositing its own metal"}, "°C": [100, 150, 200, 250, 300, 350, 400], "Ni in a cycle": [0.14, 0, 0.022, 0, 0, 0, 0], "Al in a cycle": [0, 0, 0.025, 0.01, 0.32, 2.3, 12], "Ni from the precursor alone, with no sink for its carbon": [0, 0.0077, 0, 0, 0, 0.0055, 0], "Ni from the precursor alone, if its residues can form solids, and its carbon graphite, with no barrier": [0, 0.0077, 0, 0, 0, 0.0055, 0], "atoms from Al(CH3)3 alone, in one dose after a long exposure of the clean face": [0.0066, 0, 0.0058, 0.02, 0.28, 2.1, 11], "still_changing_in_the_last_cycle": "100, 175 to 225, 275 and 325 °C", "earlier_cycles_that_did_grow_where_the_last_doesn't,_if_ten_or_more": {"100 °C": 81, "125 °C": 42, "200 °C": 19, "225 °C": 17, "325 °C": 11}, "C left in broken ligands by its first dose": [0, 0, 0, 0, 0, 0, 0], "at_325_°C_where_the_cycles_give_no_growth": {"left_on_each_nm2": {"Al*": 9.6, "C*": 9.0, "Al(CH3)*": 4.1}, "most_limiting_step": "CH* + C* → CHC*, in the dose and purge of Al(CH3)3. Its barrier on the bare face is 2.32 eV. Made ten times faster both ways, it raises the growth a few cycles later from 3.4e-06 to 2.9e-05, the most of 3 tried that pile up no residue. Over the last 20 of 200 more cycles the mean growth is 7e-05 with that haste, and 4.6e-07 without."}}, "rev-vdW-DF2, if every adsorbate crowds every other": {"50 °C": "no growth of NiAl", "75 °C": "no growth of NiAl, with solid C favoured", "100 to 125 °C": "no growth of NiAl", "150 to 300 °C": "no growth of NiAl, with solid C favoured", "325 °C": "self-limited growth, off the film's composition, with solid C favoured", "350 °C": "growth, off the film's composition, with solid C favoured; the co-reactant by itself, from the clean face, goes on depositing its own metal", "375 to 450 °C": "growth, off the film's composition, with solid C favoured; a dose converts or removes nearly all of the main solid within reach, so the amounts may depend on that assumed depth; the co-reactant by itself, from the clean face, goes on depositing its own metal", "475 to 500 °C": "the cycles deposit an excess of the co-reactant's metal, off the film's composition, with solid C favoured; a dose converts or removes nearly all of the main solid within reach, so the amounts may depend on that assumed depth; the co-reactant by itself, from the clean face, goes on depositing its own metal", "525 °C": "the cycles deposit an excess of the co-reactant's metal, off the film's composition, with solid C favoured; a dose converts or removes nearly all of the main solid within reach, so the amounts may depend on that assumed depth; the co-reactant by itself, from the clean face, goes on depositing its own metal; the precursor by itself deposits more if its residues can form Ni3C (which is unstable to its elements at 300 °C, and so stands for an impure film)", "550 to 650 °C": "unlimited growth, off the film's composition, with solid C favoured; the co-reactant by itself, from the clean face, goes on depositing its own metal; the precursor by itself deposits more if its residues can form Ni3C (which is unstable to its elements at 300 °C, and so stands for an impure film)"}, "rev-vdW-DF2, if a metal atom can join or leave the film with one halogen, as at a kink": {"50 to 325 °C": "no growth of NiAl, with solid C favoured", "350 °C": "no growth of NiAl, with solid C favoured; the co-reactant by itself, from the clean face, goes on depositing its own metal", "375 to 400 °C": "the cycles deposit an excess of the co-reactant's metal, with solid C favoured; the co-reactant by itself, from the clean face, goes on depositing its own metal", "425 to 450 °C": "growth, off the film's composition, with solid C favoured; the co-reactant by itself, from the clean face, goes on depositing its own metal", "475 to 500 °C": "the cycles deposit an excess of the co-reactant's metal, off the film's composition, with solid C favoured; the co-reactant by itself, from the clean face, goes on depositing its own metal", "525 °C": "the cycles deposit an excess of the co-reactant's metal, off the film's composition, with solid C favoured; a dose converts or removes nearly all of the main solid within reach, so the amounts may depend on that assumed depth; the co-reactant by itself, from the clean face, goes on depositing its own metal", "550 to 600 °C": "the cycles deposit an excess of the co-reactant's metal, off the film's composition, with solid C favoured; a dose converts or removes nearly all of the main solid within reach, so the amounts may depend on that assumed depth; the co-reactant by itself, from the clean face, goes on depositing its own metal; the precursor by itself deposits more if its residues can form Ni3C (which is unstable to its elements at 300 °C, and so stands for an impure film)", "625 to 650 °C": "unlimited growth, off the film's composition, with solid C favoured; a dose converts or removes nearly all of the main solid within reach, so the amounts may depend on that assumed depth; the co-reactant by itself, from the clean face, goes on depositing its own metal; the precursor by itself deposits more if its residues can form Ni3C (which is unstable to its elements at 300 °C, and so stands for an impure film)"}}, "one_simulated_cycle": {"about": "Cycle 100 of rev-vdW-DF2's simulation at 400 °C, on each nm². Only the largest amounts are given.", "doses": [{"dose": "Ni(tmeda)Cl2", "gases_given_off_less_taken_up": {"Al(CH3)3(g)": 0.074, "CH3(g)": 0.019, "AlCl(g)": 0.011, "Ni(tmeda)Cl2(g)": -0.007, "tmeda(g)": 0.0056}, "left_after_its_purge": {"Al*": 10, "C*": 9.0, "Al(CH3)*": 4.7}, "change_in_solids": {"Al(s)": 0.15}}, {"dose": "Al(CH3)3", "gases_given_off_less_taken_up": {"CH3(g)": 11, "Al(CH3)3(g)": -3.7, "H2(g)": 0.079, "C2H2(g)": 0.039}, "left_after_its_purge": {"Al*": 10, "C*": 9.0, "Al(CH3)*": 5.0}, "change_in_solids": {"Al(s)": 3.5}}]}, "simulated_window_up_to_400_°C": {"rev-vdW-DF2": "none", "r²SCAN+rVV10": "none", "optB88-vdW": "none", "RPBE": "none", "agreement": "No functional has one.", "rev-vdW-DF2, if every adsorbate crowds every other": "none", "rev-vdW-DF2, if the steps whose tops weren't found have no barrier": "none", "rev-vdW-DF2, if a metal atom can join or leave the film with one halogen, as at a kink": "none"}}